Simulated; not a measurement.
{"title": "In (adatom) + Al (top layer) → In (top layer) + Al (adatom), on AlN(10-10), with its path", "sort": "an adatom's exchange into the top layer", "process": "epitaxy on AlN from the vapour, or its doping, pretreatment or contamination", "equation": "In (adatom) + Al (top layer) → In (top layer) + Al (adatom)", "surface": "AlN(10-10): the unreconstructed m-plane. It is clean. Before the step it holds one adatom, in the lowest place that was found outside the top layer. The displaced atom ends wherever the lowest path that was found leaves it, which needn't be its own lowest place.", "series": [{"series": "an adatom's exchange into the top layer, as the crystal changes (dopant: In; its sublattice: cation sites; face: (10-10); cover: none)", "what_changes": "the crystal", "here": "AlN"}, {"series": "an adatom's exchange into the top layer, as the dopant changes (its sublattice: cation sites; crystal: AlN; face: (10-10); cover: none)", "what_changes": "the dopant", "here": "In"}, {"series": "an adatom's exchange into the top layer, as the face changes (dopant: In; its sublattice: cation sites; crystal: AlN; cover: none)", "what_changes": "the face", "here": "(10-10)"}], "method": {"slab": "The slab has 6 atomic layers, and was built at the bulk's r²SCAN+rVV10 lattice constants. Its lowest two layers are held, as is the underside's ending of H. The top's reconstruction and cover were chosen, and weren't tested against others. For this record DFT relaxed all but the 48 held atoms of the slab's 113 (Al₄₈InN₄₈H₁₆), in a periodic cell of 12.42 by 9.95 Å at 90° (1.23 nm²) that is 22.5 Å high.", "dft": "Plane-wave PAW DFT in our DFT code, with a cutoff of 510 eV (around which the plane waves fade out), a 2×2 mesh of k-points shifted from Γ by 0.5 and 0.5 of a step, Gaussian smearing of 0.02 eV and a dipole correction. Structures were converged on r²SCAN+rVV10's own forces, to 0.03 eV/Å unless a doubt says otherwise, by our optimiser, in which a learned potential only chooses the next point. Each energy is then a single point with a search for lower electronic states, magnetic ones included. The values in HSE06-D3(BJ), rev-vdW-DF2, RPBE and ωB97M-V are such single points on r²SCAN+rVV10's structures, and not those methods' own minima or saddles. RPBE has no dispersion term, so can put a state that dispersion binds, as it does a large adsorbed molecule, far too high.", "search": "Paths were searched with the potential PET-MAD (PET-MAD-S 1.6, learned from r²SCAN without spin), with D3(BJ) added. It relaxed 32 chains of images to 4 given ends, and found 31 paths, repeats included. 6 of the lowest paths were then tried in DFT. The record gives one that runs downhill from the gas if there is one, and otherwise the lowest, preferring those without side reactions. Each saddle has a negative curvature in DFT, and was followed down on both sides. A lower path, or another reaction altogether, may exist.", "zero_point_terms": "They are harmonic, from the vibrations of 6 atoms at and around the reacting bonds, with all the others held. Each is for r²SCAN+rVV10's own states, and needn't suit a method whose value is between others."}, "known_errors": ["This sort of step hasn't been checked against measurements. Where 17 of our saddles' energies from the gas were set against experiments, mostly for small molecules on silicon and metals, r²SCAN+rVV10 was off by 0.38 eV on average (70% of their mean size), and too low in 16. On the same structures the error was 0.30 eV (55%) in rev-vdW-DF2, 0.28 eV (51%) in RPBE.", "In 94 random steps of this kind, a second search with two to four times the tries found a path more than 0.1 eV lower, or one with no barrier, in 6, where barriers averaged 1.0 eV. Six slower ones hadn't ended, and neither search can find a mechanism that wasn't among its routes.", "On our structures, mostly of non-metals, VASP's single points repeated 133 of r²SCAN+rVV10's barriers to 0.008 eV on average (1% of their mean size), and 159 reaction energies to 0.012 eV (1%). A finer k-mesh moved such values by under 0.01 eV on average (under 1%), and by 0.17 eV at most.", "Energies are electronic ones, extrapolated to no smearing, with no zero-point, thermal or entropy terms and no spin–orbit coupling. They hold for this slab and coverage, and the slab's size wasn't varied for this case."], "reacting_bonds": {"site_and_mechanism": "the In adatom takes a top Al atom's place, and pushes it out onto the surface"}, "outcome": "Two saddles were found on the path.", "values": [{"quantity": "barrier", "definition": "The energy of saddle 2 less that of the surface before the step. It's the path's largest rise from a minimum to a later saddle.", "eV": {"r²SCAN+rVV10": 2.93, "HSE06-D3(BJ)": 3.02, "rev-vdW-DF2": 2.81, "RPBE": 2.8, "ωB97M-V": 3.11}, "agreement": "The slab's 4 methods with dispersion span 0.30 eV, or 10% of r²SCAN+rVV10's value.", "zero_point_term_to_add_eV": {"r²SCAN+rVV10": -0.07}}, {"quantity": "reverse barrier", "definition": "The energy of saddle 2 less that of the path's end. It's the largest such rise on the way back from the path's end.", "eV": {"r²SCAN+rVV10": 0.72, "HSE06-D3(BJ)": 0.73, "rev-vdW-DF2": 0.63, "RPBE": 0.54, "ωB97M-V": 0.88}, "agreement": "The slab's 4 methods with dispersion span 0.25 eV, or 35% of r²SCAN+rVV10's value.", "zero_point_term_to_add_eV": {"r²SCAN+rVV10": -0.02}}, {"quantity": "reaction energy", "definition": "The energy of the path's end less that of the surface before the step. It's negative where the step releases energy. The product is the minimum in which this path ends, and may not be the lowest.", "eV": {"r²SCAN+rVV10": 2.21, "HSE06-D3(BJ)": 2.28, "rev-vdW-DF2": 2.17, "RPBE": 2.25, "ωB97M-V": 2.23}, "agreement": "The slab's 4 methods with dispersion agree on the sign, and span 0.11 eV, or 5% of r²SCAN+rVV10's value. RPBE, without dispersion, has the same sign as r²SCAN+rVV10.", "zero_point_term_to_add_eV": {"r²SCAN+rVV10": -0.04}}], "rate_constants": {"about": "log₁₀ of rates in s⁻¹ over one saddle at one site, by harmonic transition-state theory. Each takes its method's energies, and r²SCAN+rVV10's quantum vibrations of the atoms that the zero-point terms cover, with those under 50 cm⁻¹ raised to that. The spread is that of the methods with dispersion. It isn't the whole error, since tunnelling, other paths, anharmonic motion and the other atoms' entropy are left out. None is given where a barrier is too low for the theory, or from a molecule that the method binds by under 3kT. They haven't been checked against measurements, and aren't rates of growth or etching.", "tables": [{"of": "From the surface before the step over saddle 2.", "rates": [{"celsius": 1100, "log10_per_second": {"r²SCAN+rVV10": 2.2, "HSE06-D3(BJ)": 1.9, "rev-vdW-DF2": 2.7, "RPBE": 2.7, "ωB97M-V": 1.6}, "spread_in_decades": 1.1}, {"celsius": 1350, "log10_per_second": {"r²SCAN+rVV10": 3.9, "HSE06-D3(BJ)": 3.6, "rev-vdW-DF2": 4.2, "RPBE": 4.3, "ωB97M-V": 3.3}, "spread_in_decades": 0.9}, {"celsius": 1600, "log10_per_second": {"r²SCAN+rVV10": 5.1, "HSE06-D3(BJ)": 4.8, "rev-vdW-DF2": 5.4, "RPBE": 5.4, "ωB97M-V": 4.6}, "spread_in_decades": 0.8}]}, {"of": "Backwards from the path's end over saddle 2.", "rates": [{"celsius": 1100, "log10_per_second": {"r²SCAN+rVV10": 10.0, "HSE06-D3(BJ)": 10.0, "rev-vdW-DF2": 10.3, "RPBE": 10.7, "ωB97M-V": 9.4}, "spread_in_decades": 0.9}, {"celsius": 1350, "log10_per_second": {"r²SCAN+rVV10": 10.4, "HSE06-D3(BJ)": 10.4, "rev-vdW-DF2": 10.7, "RPBE": 11.0, "ωB97M-V": 9.9}, "spread_in_decades": 0.8}, {"celsius": 1600, "log10_per_second": {"r²SCAN+rVV10": 10.7, "HSE06-D3(BJ)": 10.7, "rev-vdW-DF2": 10.9, "RPBE": 11.2, "ωB97M-V": 10.3}, "spread_in_decades": 0.6}]}]}, "notes": ["HSE06-D3(BJ)'s values are less sure, since the program warned of the surface before the step (dispersion reference change)."], "states": {"about": "All of these are r²SCAN+rVV10's, unless a key names another method. An atom's number is its place in the cell, and a bonded neighbour is any atom within about 1.3 times the sum of the covalent radii, which at a saddle can be a mere contact. Energies count from the surface before the step, with any arriving gas far away. An imaginary wavenumber is from DFT's curvature along a direction that the optimiser's model gave, so its size is a lower limit. Atoms' moments are Hirshfeld's. A slab's gap and edges are those of the whole thin slab at its k-points, surface states and underside included, so they aren't the material's own. Those points omit Γ, so they can overstate even the slab's gap, and serve only to compare states. The dipole is the whole cell's, and is positive where its positive end is on top.", "in_order": [{"state": "the surface before the step", "is": "a minimum", "energy_eV": 0.0, "bonded_neighbours_Å": {"Al2": "N6 1.80, N22 1.82, N23 1.82", "In113": "N6 2.32, Al10 3.04, Al26 3.33, Al27 3.34"}, "bader_charges_e": {"Al2": 2.44, "In113": 0.26}, "moments_muB": {"cell": 1.0, "In113": 0.48, "Al10": 0.26}, "gap_eV": {"r²SCAN+rVV10": 1.4, "HSE06-D3(BJ)": 1.65}, "band_edges_from_the_vacuum_eV": {"r²SCAN+rVV10": {"highest_filled": -4.26, "lowest_empty": -2.86}, "HSE06-D3(BJ)": {"highest_filled": -4.36, "lowest_empty": -2.71}}, "dipole_e_Å": 0.89}, {"state": "the path's start", "is": "a minimum", "energy_eV": 0.0}, {"state": "saddle 1", "is": "a saddle", "energy_eV": 1.24, "imaginary_wavenumber_per_cm": 101, "bonded_neighbours_Å": {"Al2": "N23 1.89, N22 1.89, N14 2.11, In113 2.87", "In113": "N6 2.13, Al2 2.87"}, "bader_charges_e": {"Al2": 1.87, "In113": 0.38}, "moments_muB": {"cell": 1.0, "In113": 0.44, "Al2": 0.32}, "gap_eV": {"r²SCAN+rVV10": 1.37, "HSE06-D3(BJ)": 1.62}, "dipole_e_Å": 0.82, "other_bonds_since_the_reactants": "Al2–N14 and Al2–In113 formed, and Al2–N6 and Al10–In113 parted"}, {"state": "intermediate 1", "is": "a minimum", "energy_eV": 1.09, "other_bonds_since_the_reactants": "Al2–N14, Al2–In113 and N6–Al10 formed, and Al2–N6 and Al10–In113 parted"}, {"state": "saddle 2", "is": "a saddle", "energy_eV": 2.93, "imaginary_wavenumber_per_cm": 68, "bonded_neighbours_Å": {"Al2": "N14 1.91, N22 2.21, In113 2.66", "In113": "N6 2.13, N23 2.51, Al2 2.66"}, "bader_charges_e": {"Al2": 1.44, "In113": 0.59}, "moments_muB": {"cell": 1.0, "Al2": 0.47, "In113": 0.2}, "gap_eV": {"r²SCAN+rVV10": 1.29, "HSE06-D3(BJ)": 1.51}, "dipole_e_Å": 1.01, "other_bonds_since_the_reactants": "Al2–N14, Al2–In113, N6–Al10 and N23–In113 formed, and Al2–N22 lengthened by over a fifth, and Al2–N6, Al2–N23 and Al10–In113 parted"}, {"state": "the path's end", "is": "a minimum", "energy_eV": 2.21, "bonded_neighbours_Å": {"Al2": "N14 1.86, In113 2.82, Al19 3.00, Al18 3.01", "In113": "N6 2.14, N22 2.28, N23 2.28, Al2 2.82"}, "bader_charges_e": {"Al2": 0.97, "In113": 0.9}, "moments_muB": {"cell": 1.0, "Al2": 0.53, "In113": 0.21}, "gap_eV": {"r²SCAN+rVV10": 1.32, "HSE06-D3(BJ)": 1.62}, "dipole_e_Å": 1.0, "other_bonds_since_the_reactants": "Al2–N14, Al2–In113, N22–In113 and N23–In113 formed, and Al2–N6, Al2–N22, Al2–N23 and Al10–In113 parted"}]}, "structures": {"about": "Positions in Å of the reacting groups and the atoms that hold them, with the vacuum along +z. The slab is periodic in its plane, so two bonded atoms may be printed a cell apart. The minima and saddles are r²SCAN+rVV10's.", "the path's start": "Al2 4.66 2.53 13.52; N6 4.66 4.31 13.74; Al10 4.66 -2.41 13.77; N14 4.66 -0.61 13.72; Al18 3.11 -0.06 12.95; Al19 6.20 -0.06 12.95; N22 3.10 1.85 12.87; N23 6.21 1.85 12.87; Al26 3.09 4.94 12.92; Al27 6.22 4.94 12.91; In113 4.66 5.30 15.83", "saddle 1": "Al2 4.66 1.60 13.93; N6 4.66 4.77 13.92; Al10 4.66 -2.36 13.56; N14 4.66 -0.49 13.68; Al18 3.00 -0.10 12.85; Al19 6.31 -0.10 12.85; N22 3.10 1.79 12.88; N23 6.21 1.79 12.88; Al26 3.12 4.98 12.98; Al27 6.19 4.98 12.98; In113 4.66 3.78 15.80", "saddle 2": "Al2 3.84 0.72 14.83; N6 4.68 5.04 13.87; Al10 4.65 -2.70 13.62; N14 4.57 -0.72 13.80; Al18 3.02 -0.19 12.74; Al19 6.18 0.00 12.97; N22 3.10 1.69 12.99; N23 6.22 1.88 12.91; Al26 3.08 4.99 12.94; Al27 6.27 5.05 12.89; In113 4.99 3.11 14.71", "the path's end": "Al2 4.66 0.08 15.47; N6 4.66 4.75 13.83; Al10 4.66 -2.67 13.59; N14 4.66 -0.77 13.82; Al18 3.08 -0.05 12.91; Al19 6.24 -0.05 12.91; N22 3.07 1.83 12.88; N23 6.24 1.83 12.88; Al26 3.07 4.95 12.93; Al27 6.24 4.95 12.93; In113 4.66 2.65 14.30"}, "run_times": ["relaxations with the learned potential PET-MAD and D3(BJ), 5 runs (113 atoms): 80 to 136 s each on 8 vCPUs (AMD EPYC).", "r²SCAN+rVV10 relaxation in our DFT code, with the learned potential PET-MAD choosing the steps, 4 runs (113 atoms): 111 to 409 s each on 16 vCPUs (AMD EPYC, Intel Xeon).", "r²SCAN+rVV10 single point in our DFT code, with a search for lower electronic states, 9 runs (113 atoms): 76 to 816 s each on 16 vCPUs (AMD EPYC, Intel Xeon).", "search for the step's paths with the learned potential PET-MAD and D3(BJ) (113 atoms): 3,335 s on 16 vCPUs (AMD EPYC).", "r²SCAN+rVV10 search for saddles and their ends in our DFT code, with the learned potential PET-MAD choosing the steps (113 atoms): 8,007 s on 16 vCPUs (Intel Xeon).", "rev-vdW-DF2 single point in our DFT code, with a search for lower electronic states (113 atoms): 238 s on 16 vCPUs (Intel Xeon Platinum 8175M).", "RPBE single point in our DFT code, with a search for lower electronic states (113 atoms): 75 s on 16 vCPUs (AMD EPYC).", "HSE06-D3(BJ) single point in our DFT code, with a search for lower electronic states (113 atoms): 232 s on 16 vCPUs (AMD EPYC).", "ωB97M-V single point in our DFT code, with a search for lower electronic states (113 atoms): 1,625 s on 16 vCPUs (AMD EPYC).", "rev-vdW-DF2 single points on 3 structures in our DFT code, with a search for lower electronic states (113 atoms): 450 s on 16 vCPUs (AMD EPYC).", "RPBE single points on 3 structures in our DFT code, with a search for lower electronic states (113 atoms): 501 s on 16 vCPUs (AMD EPYC).", "HSE06-D3(BJ) single points on 3 structures in our DFT code, with a search for lower electronic states (113 atoms): 698 s on 16 vCPUs (AMD EPYC).", "ωB97M-V single points on 3 structures in our DFT code, with a search for lower electronic states (113 atoms): 5,022 s on 16 vCPUs (AMD EPYC).", "r²SCAN+rVV10 force constants by finite differences in our DFT code, 4 runs (113 atoms): 944 to 1,562 s each on 16 vCPUs (AMD EPYC, Intel Xeon 6975P-C, Intel Xeon Platinum 8375C)."]}